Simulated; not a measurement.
{"step": "BH2Cl* → BH2* + Cl*", "face": "Mo(321)", "about": "Part of a network of reactions for the thermal atomic layer deposition of Mo on itself. The slab was cut from the crystal at rev-vdW-DF2's lattice (a = 3.149 Å), and is 8.2 Å thick, with its lowest 45% of atoms held. It has narrow (110) terraces, between close-packed steps. In rev-vdW-DF2's tests of this slab with Cl, CO and an adatom, a finer k-mesh than the energies' moved an energy of adsorption by up to 0.02 eV (0.9%), a wider cell (where the site was the same) by 0.010 eV (0.5%), and more held layers by 0.007 eV (0.4%), where the percentages are of those energies' mean size.", "method": "Plane-wave PAW DFT in our DFT code. rev-vdW-DF2 made the structures and vibrations, from starts that learned potentials proposed, and r²SCAN+rVV10, optB88-vdW and RPBE are single points on those structures. optB88-vdW is close kin to rev-vdW-DF2, so their agreement shows little, and RPBE has no dispersion, so it binds large fragments too weakly. A star marks what is adsorbed. Each fragment is alone in its cell on a clean face, where a film that grows is crowded and rough. Energies are electronic, with no zero-point energy unless they say so. The slab is Mo66, with its lowest 30 atoms held, in a cell of 1.11 nm² by 25 Å, with a dipole correction. Its k-mesh is 2×2 shifted for structures and 3×3 for energies, which are extrapolated from a Gaussian smearing of 0.2 eV. Each energy had a search for lower electronic states. rev-vdW-DF2's also tested for a magnet, and the other methods have spin only where it found one. Wavenumbers are with the slab held still, so by the reduced mass the stretch of a bond to one of its atoms is too low, by up to about half where that atom is much the lighter. Reactants and products are each at their lowest found, and apart, from runs that aren't among those timed here. Free molecules and solids were relaxed in rev-vdW-DF2 too, in cells and meshes of their own, and each method has one cutoff for them and the slab. Atoms count as bonded within 1.22 times the sum of their covalent radii plus 0.1 Å, and hollows of different stacking aren't told apart.", "search": "The learned potential PET-MAD began 18 scans and 40 guesses with the bonds half made, and refined the lowest, which it also tried at 24 other places. Another learned potential climbed from 32 copies of the lowest tops. DFT tried 3 of the lowest paths, and a lower one may exist. Moves between sites and conformers are taken to be faster than the step. One calculator jumped between all these structures, which is the likely cause of any warning on its trajectory's energy.", "known_errors": ["Against 15 barriers of small molecules on Ru, Rh, Ir and NiAl, derived from measurements (three are those of functionals that match molecular beams, one of them RPBE), the mean absolute error was 0.41 eV (46% of the mean size) in rev-vdW-DF2, 0.50 (55%) in r²SCAN+rVV10, 0.35 (39%) in optB88-vdW and 0.16 (18%) in RPBE. On average rev-vdW-DF2 put the 7 from the gas 0.56 eV (77%) too low, the 5 splittings on the surface 0.29 eV (31%) too low and the 3 recombinations 0.28 eV (22%) too high. In rev-vdW-DF2, 29 differences between them of over 0.2 eV (0.87 on average) were 58% off, and 86% had the right sign. So rev-vdW-DF2 missed our pass mark (0.2 eV and 25%, with differences under 50% off and 85% right in sign). RPBE met it. Trends between faces are barely tested. No measured case had a halogen, a precursor or a large ligand, or was on Mo or a silicide.", "A random 162 steps were searched again on PET-MAD alone, about three times as hard and from another seed. In rev-vdW-DF2 its top was over 0.1 eV lower (about 14% of a typical barrier) in 24, and that much higher in 11. Only 10 of the lower ones were converged saddles that lead to the products, and those were at most 0.5 eV lower.", "As a test of the program alone, VASP made r²SCAN+rVV10 single points on the same structures for 1099 steps of smaller fragments without spin. Its barriers differed from our DFT code's by a mean 0.004 eV (0.6% of their mean size), and by at most 0.03."], "outcome": "The top is a saddle that was converged on DFT's forces, with a negative curvature along its mode. DFT relaxations from its two sides gave the structures before and after it. Those could stop at 0.05 eV/Å, so either may be a shelf and no true minimum.", "top_above_the_reactants_eV": {"rev-vdW-DF2": 0.05, "r²SCAN+rVV10": 0.06, "optB88-vdW": 0.04, "RPBE": 0.05, "range": "0.02 eV, of values near zero (0.02 eV without RPBE)"}, "top_above_the_free_molecule_eV": {"rev-vdW-DF2": -2.62, "r²SCAN+rVV10": -2.9, "optB88-vdW": -2.5, "RPBE": -1.95, "range": "0.95 eV, 38% of their mean size (0.40 eV without RPBE)", "signs": "agree"}, "reaction_energy_eV": {"rev-vdW-DF2": -1.55, "r²SCAN+rVV10": -1.68, "optB88-vdW": -1.52, "RPBE": -1.49, "range": "0.19 eV, 12% of their mean size (0.16 eV without RPBE)", "signs": "agree"}, "rates": {"about": "By transition-state theory, at kT/h over the highest in free energy of the top and the two sides, with no tunnelling, diffusion or count of equivalent paths. Where two fragments meet, a constant is per site, and is to be multiplied by both coverages. The adsorbate's atoms vibrate harmonically on a rigid slab, with imaginary modes and those under 50 cm⁻¹ raised to that, which understates the entropy of what is loosely bound.", "°C": [200, 300, 400], "forward": {"rev-vdW-DF2_zero_point_change_to_the_top_eV": -0.04, "rev-vdW-DF2_prefactor_over_the_top_at_300_°C_per_s": "8.3e+12", "log10_rate_constant_per_s": {"rev-vdW-DF2": [12.8, 12.8, 12.9], "r²SCAN+rVV10": [12.7, 12.7, 12.8], "optB88-vdW": [12.9, 13.0, 13.0], "RPBE": [12.8, 12.9, 12.9], "range": [0.2, 0.3, 0.2], "range_without_RPBE": [0.2, 0.3, 0.2]}}, "backward": {"rev-vdW-DF2_zero_point_change_to_the_top_eV": 0.0, "rev-vdW-DF2_prefactor_over_the_top_at_300_°C_per_s": "5.2e+12", "log10_rate_constant_per_s": {"rev-vdW-DF2": [-4.4, -1.4, 0.7], "r²SCAN+rVV10": [-5.9, -2.6, -0.3], "optB88-vdW": [-4.0, -1.0, 1.0], "RPBE": [-3.8, -0.9, 1.2], "range": [2.1, 1.7, 1.5], "range_without_RPBE": [1.9, 1.6, 1.3]}}, "from_the_gas": {"about": "Of an ideal gas that is trapped at every collision, and then either leaves or takes this step, on 15 sites a nm².", "collisions_per_site_and_s_at_10_Pa": [12000.0, 11000.0, 9700.0], "log10_chance_per_collision": {"rev-vdW-DF2": [0.0, 0.0, 0.0], "r²SCAN+rVV10": [0.0, 0.0, 0.0], "optB88-vdW": [0.0, 0.0, 0.0], "RPBE": [0.0, 0.0, 0.0], "range": [0.0, 0.0, 0.0], "range_without_RPBE": [0.0, 0.0, 0.0]}}}, "in_rev-vdW-DF2": {"apart": {"BH2Cl*": "B to 3 Mo; H to 1 Mo (×2); Cl to 1 Mo", "BH2*": "B to 4 Mo; H to 1 Mo (×2)", "Cl*": "Cl to 2 Mo"}, "along_the_path": {"before": {"eV_against_the_top_on_the_structures_mesh": -0.05, "parting_B1–Cl4_Å": 1.95, "bonded": "B to 3 Mo; H to 1 Mo (×2); Cl to 1 Mo"}, "top": {"eV_against_the_top_on_the_structures_mesh": 0.0, "parting_B1–Cl4_Å": 2.23, "bonded": "B to 3 Mo; H to 1 Mo (×2); Cl to 1 Mo"}, "after": {"eV_against_the_top_on_the_structures_mesh": -1.12, "parting_B1–Cl4_Å": 3.89, "bonded": "B to 4 Mo; H to 1 Mo (×2); Cl to 2 Mo"}}, "at_the_top": {"bonds_to_the_slab_Å": {"B1–Mo(s)": [2.28, 2.28, 2.37], "H2–Mo(s)": [2.1], "H3–Mo(s)": [2.12], "Cl4–Mo(s)": [2.42]}, "own_bonds_Å": {"B1–H2": 1.25, "B1–H3": 1.25, "B1–Cl4": 2.23}, "bader_charge_e": -0.92, "bader_charges_e": {"B1": 0.71, "H2": -0.55, "H3": -0.54, "Cl4": -0.53}, "work_function_eV": {"clean": 4.45, "with_it": 4.66}, "d_band_centre_of_the_bonded_atoms_when_clean_eV": -0.17, "largest_move_of_a_slab_atom_Å": 0.08, "wavenumbers_cm-1": "231i 74 144 257 357 428 575 759 767 1042 2135 2222", "structure_Å": "B1 0.00 0.00 1.29; H2 1.02 -0.34 1.92; H3 -1.04 -0.67 1.41; Cl4 -0.56 1.85 2.40; Mo(s) -1.06 -0.43 -0.69; Mo(s) -0.08 2.01 0.04; Mo(s) 1.93 0.04 0.07"}}, "notes": ["No barrier was sought between the gas and its adsorbed state."], "run_times": ["a search for a fragment's poses with the learned potential PET-MAD (70 atoms): 137 s on 16 vCPUs (AMD EPYC).", "a search for a step's saddles with the learned potential PET-MAD (70 atoms): 405 s on 16 vCPUs (Intel Xeon).", "rev-vdW-DF2 search for a saddle and its ends in our DFT code, with the learned potential PET-MAD choosing the steps, 2 runs (70 atoms): 106 to 656 s each on 16 vCPUs (AMD EPYC).", "rev-vdW-DF2 relaxation of a slab in our DFT code (66 atoms): 29 s on 16 vCPUs (AMD EPYC).", "rev-vdW-DF2 single point on a slab in our DFT code, with a search for lower electronic states, 3 runs (66 to 70 atoms): 16 to 300 s each on 16 vCPUs (AMD EPYC).", "r²SCAN+rVV10 single point on a slab in our DFT code, with a search for lower electronic states, 2 runs (66 to 70 atoms): 117 to 463 s each on 16 vCPUs (AMD EPYC, Intel Xeon).", "optB88-vdW single point on a slab in our DFT code, with a search for lower electronic states, 2 runs (66 to 70 atoms): 36 to 117 s each on 16 vCPUs (AMD EPYC, Intel Xeon).", "RPBE single point on a slab in our DFT code, with a search for lower electronic states, 2 runs (66 to 70 atoms): 34 to 62 s each on 16 vCPUs (AMD EPYC).", "searches for saddles and their ends with a learned potential, and not DFT (70 atoms): 19 s on one shared H100.", "rev-vdW-DF2 force constants of an adsorbate by finite differences in our DFT code (70 atoms): 625 s on 16 vCPUs (AMD EPYC)."]}